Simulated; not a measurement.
{"material": "amorphous SiO₂/largely crystalline HfO₂ with an oxide layer of 50% Be and 50% V", "family": "dipole layers between amorphous silica and largely crystalline hafnia", "design": {"dopant": "V", "codopant": "Be", "share": 50}, "added_cations_1e14_per_cm2": {"Be": 3.63, "V": 3.63}, "method": "Learned potentials made this structure. NEP89 quenched the two films, and PET-MAD relaxed them, and then, with every mass set to 25 u, melted the middle of the stack at 5000 K, held it at 3200 K for 4.5 ps, cooled it to 1400 K in 9 ps and then to 100 K, and relaxed it. r²SCAN at 500 eV (PAW, Γ point, dipole correction) then relaxed it for up to 12 steps, towards 0.12 eV/Å. Atoms tagged 0 stayed where the potentials put them, and those tagged 2 moved as one body. The undoped stacks' and crystalline oxides' values were calculated beforehand in the DFT code, with the same PAW files. A threshold shift is the vacuum step of a blank, which is the same stack with a layer of HfO₂, less this stack's.", "check_against_measurements": "This method missed its check: for six elements, differences between mean shifts were 0.32 V off, where 0.25 was allowed and predicting no change gives 0.44. That supports a large change's direction, and not its size. The other quantities are unchecked. No measured shift was compared for Be. No measured shift was compared for V.", "limits": "There is no silicon channel, gate metal or fixed charge, and the layer was put at the interface by hand. The potentials have no explicit long-range electrostatics. PET-MAD's energies favour large dipoles more than r²SCAN's do, so it probably exaggerates differences between layers. The slab's free faces can set its gap. The melt's height is fixed by an assumed volume for each oxide, which the added thickness mostly repeats.", "note": "This is one small glass. Its step scatters from glass to glass by 0.6 to 1.2 V, depending on the layer, so only the mean of many is a prediction. A state's shares are as the DFT code divides it among the atoms, and another division would give other shares.", "zero_of_the_shifts": "The blank only adds HfO₂ to HfO₂, which should shift nothing, yet its vacuum step lies 0.26 ± 0.05 V from that of the stack with no layer, for an unknown cause. So the zero of these shifts is unsure by about that much, and those from the blank were mostly more negative than the measured ones.", "threshold_shift_of_all_cells_V": {"mean": 0.004, "standard_error": 0.084, "cells": 123, "mean_from_the_stack_with_no_layer": 0.261}, "r2SCAN": {"vacuum_step_hafnia_less_silica_eV": -2.403, "slab_gap_eV": 2.618, "highest_filled_state_shares": {"O": 0.94, "Si": 0.01, "Hf": 0.03, "V": 0.0, "Be": 0.01}, "lowest_empty_state_shares": {"O": 0.21, "Si": 0.0, "Hf": 0.02, "V": 0.76, "Be": 0.0}, "threshold_shift_V": 0.545, "largest_force_left_eV_per_angstrom": 0.094, "dopants": {"Be": {"effective_coordination_number": 3.44, "oxygen_bond_angstrom": 1.596, "share_of_its_oxygens_on_Si": 0.0, "share_of_its_oxygens_on_Hf": 0.79}, "V": {"effective_coordination_number": 3.92, "oxygen_bond_angstrom": 1.731, "share_of_its_oxygens_on_Si": 0.12, "share_of_its_oxygens_on_Hf": 0.56}}, "Si_O_Si_bridges": 45, "oxygens_on_one_Si": 6, "O_O_bonds": 0}, "structure_from_the_learned_potentials": {"cell_angstrom": [10.5, 10.5, 29.0], "elements": "O O Si O Si O O O O O Si Si O O O O O O O Si O O Si O O O O O Si O O O O Si O Si O Si O O Si O O O Si O O O Si O Si Si Si Si Si O O O O O O O O O Si Si Si Si O Si O Si Hf O O O Hf Hf O O O O O O Hf Hf O O O O O O O O O O O O O O O Hf Hf O O Hf Hf O O Hf Hf O O O Hf O O Hf Hf Hf O Hf O O O O O Hf O O Hf Hf O Hf O O O O Hf Hf O O Hf Hf O O O O O O O O V O O Be Be O Be V O O V Be O V", "tags": "0001001101111000001110110011010100000101011001001011111111001111100000001122122121212221211112212222221121111222212211221121211222112111121211121111111111111111111111", "positions_angstrom": [[3.497, 2.172, 6.375], [4.709, 10.22, 8.702], [0.591, 2.062, 8.737], [7.462, 2.587, 9.502], [2.102, 1.363, 6.385], [1.678, 7.81, 5.277], [0.776, 2.079, 10.315], [2.897, 3.561, 10.81], [9.574, 1.588, 8.393], [8.643, 0.543, 10.669], [6.803, 4.011, 9.878], [0.138, 5.78, 12.106], [5.488, 3.827, 10.816], [1.025, 2.388, 5.719], [9.637, 4.157, 6.468], [4.038, 8.484, 5.929], [7.383, 0.137, 8.344], [5.687, 0.768, 6.535], [4.914, 8.256, 10.684], [4.104, 4.505, 11.307], [0.007, 6.002, 10.443], [10.448, 8.305, 9.01], [4.549, 0.999, 9.703], [7.805, 4.863, 10.818], [1.365, 6.654, 7.657], [8.922, 6.267, 8.088], [8.307, 7.392, 10.367], [2.355, 7.892, 9.925], [2.509, 8.99, 6.035], [9.354, 10.052, 13.139], [2.26, 10.498, 5.51], [3.102, 1.019, 10.415], [4.19, 7.248, 8.306], [8.236, 1.189, 9.212], [9.948, 6.637, 5.742], [6.011, 10.142, 7.676], [7.526, 5.428, 6.048], [3.874, 7.341, 9.869], [5.747, 3.474, 6.45], [4.295, 7.794, 13.203], [4.978, 2.168, 6.989], [9.137, 6.216, 12.61], [1.802, 2.013, 12.666], [4.911, 2.234, 8.632], [9.001, 5.64, 6.596], [6.528, 6.761, 12.209], [5.216, 6.1, 6.41], [1.629, 1.094, 7.933], [0.462, 2.754, 13.287], [0.963, 3.523, 8.097], [5.508, 8.018, 12.18], [9.57, 6.963, 9.436], [5.921, 0.428, 12.5], [2.184, 2.159, 11.107], [7.92, 6.314, 11.539], [3.924, 5.884, 10.507], [3.933, 4.804, 12.88], [0.466, 4.278, 12.688], [6.573, 4.87, 8.502], [2.074, 9.091, 7.588], [6.322, 9.356, 12.545], [5.535, 0.874, 10.983], [1.328, 6.662, 12.75], [4.803, 0.647, 13.668], [8.752, 0.835, 12.268], [6.244, 4.941, 6.895], [4.938, 7.596, 6.937], [1.471, 7.997, 8.583], [6.199, 8.6, 7.21], [1.042, 6.544, 6.058], [1.518, 5.007, 5.775], [0.704, 3.779, 6.494], [10.055, 9.568, 19.503], [8.296, 2.597, 19.786], [6.32, 6.573, 21.908], [9.82, 4.05, 21.718], [6.219, 3.039, 19.725], [8.07, 5.458, 22.2], [8.066, 9.337, 23.654], [6.506, 1.119, 18.859], [6.32, 4.049, 21.716], [9.857, 5.398, 18.339], [2.82, 6.573, 21.91], [7.623, 6.057, 17.263], [4.569, 5.459, 22.2], [1.068, 0.21, 22.186], [8.073, 6.898, 23.72], [8.12, 10.248, 20.11], [9.819, 1.33, 21.9], [4.162, 10.429, 19.786], [6.915, 8.304, 18.311], [4.232, 2.598, 19.888], [9.764, 3.183, 17.458], [4.567, 9.338, 23.658], [4.57, 6.897, 23.723], [1.079, 5.25, 20.073], [6.317, 9.301, 21.704], [4.568, 4.084, 23.669], [9.82, 6.576, 21.898], [4.567, 1.642, 23.715], [9.82, 9.304, 21.702], [6.32, 8.048, 23.29], [6.236, 6.269, 19.112], [4.432, 1.391, 16.418], [2.82, 9.299, 21.704], [9.978, 3.762, 19.567], [10.453, 1.479, 16.572], [3.01, 3.168, 17.806], [9.869, 5.423, 15.651], [1.068, 5.458, 22.199], [9.82, 8.046, 23.285], [1.07, 4.084, 23.671], [1.069, 1.642, 23.717], [1.113, 7.915, 20.115], [2.82, 8.047, 23.291], [2.819, 1.325, 21.898], [7.785, 5.419, 20.103], [3.044, 6.375, 13.704], [9.82, 2.792, 23.298], [6.319, 2.791, 23.296], [9.518, 0.649, 18.294], [2.99, 8.668, 19.698], [8.068, 4.084, 23.672], [1.338, 0.028, 20.007], [2.818, 4.049, 21.715], [4.78, 3.978, 15.903], [5.612, 9.396, 15.915], [4.568, 0.209, 22.184], [1.065, 6.897, 23.72], [6.319, 1.325, 21.902], [2.655, 1.421, 19.059], [2.924, 4.36, 19.486], [8.069, 1.642, 23.718], [6.17, 9.675, 19.524], [9.91, 8.208, 18.158], [7.58, 3.926, 15.961], [2.951, 6.398, 15.605], [1.068, 9.337, 23.657], [0.8, 6.823, 18.523], [8.069, 0.212, 22.185], [6.105, 4.264, 18.22], [4.868, 7.936, 19.719], [6.749, 7.764, 16.302], [2.819, 2.791, 23.294], [9.652, 2.101, 12.614], [1.272, 2.763, 19.656], [2.241, 8.705, 17.84], [8.375, 8.487, 15.366], [0.464, 2.485, 14.881], [4.656, 5.29, 20.106], [1.722, 0.788, 17.354], [5.151, 6.471, 17.272], [8.979, 4.799, 16.784], [8.753, 0.707, 15.552], [2.994, 9.859, 15.475], [1.9, 9.777, 16.674], [3.584, 6.345, 16.968], [0.387, 9.864, 15.728], [8.173, 1.145, 19.076], [9.369, 9.806, 14.902], [2.695, 6.015, 18.232], [7.28, 1.208, 12.849], [4.476, 0.079, 15.344], [4.015, 2.877, 16.689], [6.26, 6.165, 15.084], [6.148, 4.895, 16.251]]}, "structure_after_r2SCAN": {"cell_angstrom": [10.5, 10.5, 29.0], "elements": "O O Si O Si O O O O O Si Si O O O O O O O Si O O Si O O O O O Si O O O O Si O Si O Si O O Si O O O Si O O O Si O Si Si Si Si Si O O O O O O O O O Si Si Si Si O Si O Si Hf O O O Hf Hf O O O O O O Hf Hf O O O O O O O O O O O O O O O Hf Hf O O Hf Hf O O Hf Hf O O O Hf O O Hf Hf Hf O Hf O O O O O Hf O O Hf Hf O Hf O O O O Hf Hf O O Hf Hf O O O O O O O O V O O Be Be O Be V O O V Be O V", "tags": "0001001101111000001110110011010100000101011001001011111111001111100000001122122121212221211112212222221121111222212211221121211222112111121211121111111111111111111111", "positions_angstrom": [[3.497, 2.172, 6.375], [4.709, 10.22, 8.702], [0.591, 2.062, 8.737], [7.475, 2.595, 9.519], [2.102, 1.363, 6.385], [1.678, 7.81, 5.277], [0.814, 2.059, 10.306], [2.932, 3.563, 10.724], [9.574, 1.588, 8.393], [8.671, 0.539, 10.641], [6.817, 4.024, 9.877], [0.139, 5.895, 12.03], [5.499, 3.872, 10.816], [1.025, 2.388, 5.719], [9.637, 4.157, 6.468], [4.038, 8.484, 5.929], [7.383, 0.137, 8.344], [5.687, 0.768, 6.535], [4.942, 8.305, 10.632], [4.097, 4.527, 11.278], [0.002, 6.038, 10.384], [10.448, 8.305, 9.01], [4.57, 1.001, 9.688], [7.82, 4.886, 10.807], [1.365, 6.654, 7.657], [8.922, 6.267, 8.088], [8.293, 7.425, 10.33], [2.36, 7.926, 9.923], [2.509, 8.99, 6.035], [9.472, 10.178, 13.023], [2.26, 10.498, 5.51], [3.159, 1.003, 10.467], [4.19, 7.248, 8.306], [8.236, 1.189, 9.212], [9.948, 6.637, 5.742], [6.011, 10.142, 7.676], [7.526, 5.428, 6.048], [3.876, 7.38, 9.86], [5.747, 3.474, 6.45], [4.285, 7.85, 13.13], [4.978, 2.168, 6.989], [9.138, 6.283, 12.566], [1.823, 2.098, 12.637], [4.911, 2.234, 8.632], [9.001, 5.64, 6.596], [6.528, 6.813, 12.158], [5.216, 6.1, 6.41], [1.629, 1.094, 7.933], [0.484, 2.904, 13.152], [0.963, 3.523, 8.097], [5.517, 8.073, 12.129], [9.554, 6.989, 9.406], [5.981, 0.494, 12.424], [2.226, 2.171, 11.077], [7.916, 6.349, 11.499], [3.909, 5.941, 10.542], [3.876, 4.809, 12.85], [0.539, 4.403, 12.55], [6.573, 4.87, 8.502], [2.074, 9.091, 7.588], [6.317, 9.412, 12.545], [5.631, 0.903, 10.905], [1.302, 6.816, 12.655], [4.825, 0.839, 13.524], [8.804, 0.947, 12.196], [6.244, 4.941, 6.895], [4.938, 7.596, 6.937], [1.471, 7.997, 8.583], [6.199, 8.6, 7.21], [1.042, 6.544, 6.058], [1.518, 5.007, 5.775], [0.704, 3.779, 6.494], [10.013, 9.85, 19.239], [8.254, 2.881, 19.536], [6.276, 6.885, 21.614], [9.776, 4.362, 21.424], [6.178, 3.299, 19.452], [8.025, 5.769, 21.906], [8.021, 9.648, 23.36], [6.466, 1.407, 18.58], [6.276, 4.36, 21.422], [9.835, 5.683, 18.04], [2.775, 6.884, 21.616], [7.603, 6.315, 16.994], [4.525, 5.77, 21.906], [1.024, 0.522, 21.892], [8.028, 7.21, 23.426], [8.063, 10.533, 19.831], [9.774, 1.641, 21.606], [4.105, 10.707, 19.472], [6.898, 8.551, 18.063], [4.188, 2.893, 19.607], [9.702, 3.46, 17.206], [4.523, 9.649, 23.364], [4.525, 7.209, 23.429], [1.022, 5.552, 19.79], [6.272, 9.612, 21.411], [4.523, 4.396, 23.375], [9.775, 6.887, 21.604], [4.523, 1.954, 23.421], [9.776, 9.615, 21.409], [6.276, 8.359, 22.997], [6.21, 6.552, 18.844], [4.35, 1.662, 16.259], [2.775, 9.61, 21.41], [9.938, 4.059, 19.28], [10.396, 1.736, 16.369], [2.956, 3.509, 17.539], [9.856, 5.698, 15.373], [1.024, 5.77, 21.905], [9.776, 8.357, 22.991], [1.026, 4.396, 23.377], [1.024, 1.953, 23.423], [1.048, 8.215, 19.836], [2.775, 8.358, 22.997], [2.774, 1.636, 21.605], [7.774, 5.731, 19.821], [3.009, 6.442, 13.576], [9.775, 3.103, 23.004], [6.275, 3.102, 23.002], [9.468, 0.944, 18.069], [2.946, 8.925, 19.422], [8.024, 4.395, 23.379], [1.294, 0.329, 19.729], [2.773, 4.36, 21.421], [4.778, 4.215, 15.651], [5.585, 9.69, 15.792], [4.523, 0.52, 21.89], [1.02, 7.208, 23.426], [6.274, 1.637, 21.608], [2.62, 1.717, 18.786], [2.879, 4.665, 19.221], [8.024, 1.953, 23.425], [6.122, 9.952, 19.224], [9.849, 8.502, 17.891], [7.574, 4.183, 15.679], [2.841, 6.555, 15.465], [1.024, 9.648, 23.363], [0.752, 7.13, 18.23], [8.025, 0.523, 21.891], [6.095, 4.534, 17.955], [4.839, 8.231, 19.457], [6.697, 8.014, 16.057], [2.775, 3.102, 23.0], [9.662, 2.25, 12.498], [1.228, 3.063, 19.383], [2.176, 8.977, 17.579], [8.365, 8.663, 15.171], [0.449, 2.745, 14.749], [4.63, 5.578, 19.828], [1.688, 1.073, 17.102], [5.119, 6.737, 17.018], [8.955, 5.075, 16.499], [8.75, 0.899, 15.35], [2.974, 10.107, 15.261], [1.854, 10.057, 16.437], [3.555, 6.628, 16.774], [0.391, 10.057, 15.577], [8.123, 1.429, 18.833], [9.387, 9.972, 14.763], [2.702, 6.391, 18.074], [7.337, 1.261, 12.809], [4.444, 0.344, 15.188], [3.959, 3.167, 16.439], [6.231, 6.411, 14.848], [6.139, 5.136, 16.002]]}, "run_times": ["melt and quench of 2 cells with the learned potential PET-MAD, 64 runs (166 atoms): 1,975 to 5,824 s each on 4 vCPUs (AMD EPYC, Intel Xeon).", "r²SCAN relaxation, 127 runs (166 atoms): 112 to 1,187 s each on 16 vCPUs (AMD EPYC, Intel Xeon).", "HSE06 single point, 4 runs (166 atoms): 580 to 856 s each on 16 vCPUs (AMD EPYC, Intel Xeon)."]}